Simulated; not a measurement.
{"property": "adsorption energy", "adsorbate": "benzaldehyde", "adsorbate_name": "benzaldehyde", "adsorbate_formula": "C7H6O", "surface": "TiN(111), with a full layer of O in the places of the next N, and H on one O in three", "series": ["Adsorption of aldehydes and ketones on TiN(111), with a full layer of O in the places of the next N, and H on one O in three, changing the groups on the carbonyl", "Adsorption of substituted benzenes on TiN(111), with a full layer of O in the places of the next N, and H on one O in three, changing the substituent", "Adsorption of benzaldehyde on the metals, nitrides and oxides that meet in selective deposition, changing the surface", "Adsorption of benzaldehyde on TiN(111), changing how the surface is ended"], "definition": "The energy of the slab with one adsorbate, less those of the relaxed clean slab and the free adsorbate, so that a negative one means binding. It has no zero-point, thermal or spin–orbit term.", "method": "Plane-wave PAW DFT, with a dipole correction and Gaussian smearing of 0.2 eV, extrapolated to none. r²SCAN+rVV10 relaxed the slabs at a cutoff of 570 eV with a shifted 2×2 mesh, and their energies are single points with a shifted 3×3 mesh. rev-vdW-DF2 and vdW-DF2 each relaxed the lowest structure and its references again, with no search of its own (so a looser form may be lower in it) and with the slab scaled to its own lattice, at 510 eV (570 for vdW-DF2). The free adsorbate is in a box, at Γ with 0.01 eV of smearing, relaxed from a conformer that the learned potential OrbMol chose. The DFT code's cutoffs are the middle of a smooth edge, and its single points have its search for lower electronic states. The slab's runs have no spin.", "slab": "The slab was cut from the bulk crystal, with 7 atomic layers, of which 4 are Ti. The lowest 3 are held at the bulk's places. A held layer of O covers its back. Its cell has 48 Ti, 36 N, 24 O and 4 H, and one adsorbate on one side, which is 1.08 per nm².", "search": "The learned potential PET-MAD with D3 and another learned potential proposed poses from 240 starts and 64 further moves. DFT took a few steps in 10 trials, and went on to relax 5. The search was for the whole molecule, and didn't look for its reactions, whose products may lie much lower. Starts were put in contact, so a barrier may lie between the gas and a structure here.", "known_errors": "This sort of face wasn't checked against measurements. On others r²SCAN+rVV10 mostly bound small adsorbates too strongly, with mean errors of 23% for atoms, radicals and CO on bare metals, 31% for other molecules there and 41% on bare conducting compounds. Against the RPA on its own structures, on Cu, Ru, Mo and TiN, r²SCAN+rVV10 bound molecules more strongly by 0.42 eV on average (44%, in 38 cases), and atoms and radicals by 0.45 eV (12%, in 17). rev-vdW-DF2 did so by 21% and 13%. In 70 random cases, two searches that were at least as thorough as this one differed by over 0.05 eV in five (by up to 1.2 eV, or about 50%), and in a sixth only one of them found a minimum with the molecule whole. So a lower structure is missed in a few per cent or more. In 25 cases, 1.3 to 2 times the area moved the energy by 0.02 eV on average (1%), and 0.19 at most. On ten metallic faces two more held layers moved CO's and O's energies by 0.06 eV on average (2%), and by 0.13 at most.", "notes": ["The full, ordered layer is an idealised ending."], "adsorption_energy_eV": {"r²SCAN+rVV10": -1.07, "rev-vdW-DF2": -0.68, "vdW-DF2": -1.23}, "agreement": "The 3 functionals agree on the sign. They span 0.55 eV, or 51% of r²SCAN+rVV10's value.", "in_r²SCAN+rVV10": {"geometry": {"about": "A bond here is a distance within 0.4 Å of the sum of two covalent radii, or 0.3 Å with H.", "binding": "Its O is bonded to 1 Ti of the surface; 1 of its C is bonded to 1 Ti of the surface. Within the slab 3 Ti–N bonds opened.", "bonds_to_the_surface": {"adsorbate O (which had bonds to 1 C) to surface Ti (which had 3 N and 3 O among its neighbours)": {"ang": [1.87], "bond_index_ICOBI": [0.86]}, "adsorbate C (which had bonds to 1 C, 1 H and 1 O) to surface Ti (which had 3 N and 3 O among its neighbours)": {"ang": [2.06], "bond_index_ICOBI": [0.7]}}, "height_of_its_lowest_O_over_the_outermost_O_ang": 2.47, "its_most_changed_bonds_free_and_adsorbed_ang": {"C–O": [[1.209, 1.381]], "C–H": [[1.113, 1.094], [1.083, 1.087], [1.083, 1.085], [1.085, 1.083]]}, "angles_free_and_adsorbed_deg": {"at its bonded C": [[114.3, 120.8, 124.9], [115.9, 117.5, 117.8]]}, "largest_move_in_the_slab_but_for_H_ang": {"Ti": 1.83}, "shortest_distance_to_its_periodic_images_ang": 4.61}, "parts_of_the_energy_eV": {"straining_the_slab": 3.02, "straining_the_adsorbate": 1.15, "between_its_periodic_images_without_the_slab": -0.03, "joining_the_two_in_those_shapes": -5.21}, "rVV10's_term_within_the_whole_eV": -0.36, "bader_charges_e": {"net_on_the_adsorbate's_atoms": -0.86, "at_its_closest_bonds_before_and_after": {"adsorbate O (which had bonds to 1 C)": [-1.16, -1.11], "adsorbate C (which had bonds to 1 C, 1 H and 1 O)": [1.07, 0.29], "surface Ti (which had 3 N and 3 O among its neighbours)": [1.99, 2.08]}}, "dipole_of_the_free_adsorbate_debye": 3.53, "work_function_clean_and_covered_eV": [3.53, 4.29], "d_band_centre_of_the_clean_site_from_the_fermi_level_eV": {"Ti": 0.75}, "other_relaxed_structures": [{"binding": "No atom of it is within bonding distance of the surface. It accepts 1 hydrogen bond.", "energy_from_the_same_zero_eV": -0.98}, {"binding": "It has become C7H7O2 (with OH from the slab, bonded to the surface's Ti). Within the slab 3 Ti–O bonds opened.", "energy_from_the_same_zero_eV": -0.85}], "structure": {"about": "In Å, from the slab's nearest atom, with z along the outward normal.", "cell_ang": [[10.347, 0.0, 0.0], [-5.174, 8.961, 0.0], [0.0, 0.0, 31.0]], "adsorbate": ["O -0.45 -0.59 1.71", "C 0.59 0.28 1.95", "C 1.91 -0.30 2.22", "C 3.02 0.53 2.45", "C 4.30 0.00 2.54", "C 4.51 -1.38 2.42", "C 3.41 -2.21 2.23", "C 2.13 -1.68 2.12", "H 0.33 1.21 2.47", "H 2.87 1.60 2.54", "H 5.14 0.66 2.70", "H 5.51 -1.79 2.49", "H 3.55 -3.28 2.14", "H 1.28 -2.34 1.95"], "nearest_atoms_of_the_slab": ["Ti 0.00 0.00 0.00", "H 4.21 -1.64 0.24", "H -1.22 -2.19 0.26", "O -0.97 -1.75 -0.57", "H 1.69 2.84 0.26", "O 1.66 -3.14 -0.83", "O 1.71 -0.16 -0.75", "O 4.25 -1.64 -0.74", "O -0.96 1.43 -0.66", "O 4.26 -4.62 -0.83", "O 4.25 1.35 -0.84", "O 1.67 2.84 -0.70", "H 6.84 2.81 0.24", "O 6.85 -3.13 -0.83", "N 0.82 -1.68 -3.05", "N -1.81 -0.16 -3.04", "N 0.83 1.40 -3.05"]}}, "as_the_other_functionals_relaxed_it": {"rev-vdW-DF2": {"lattice_longer_by_percent": 0.1, "bond_from_its_O_to_Ti_ang": 1.88}, "vdW-DF2": {"lattice_longer_by_percent": 2.5, "bond_from_its_O_to_Ti_ang": 1.9}}, "orbital_levels_from_the_vacuum_eV": {"about": "An empty level within 1.2 eV of the vacuum is left out.", "r²SCAN+rVV10": {"free_adsorbate": {"highest_filled": -6.21, "lowest_empty": -2.72}}}, "runs_below": "They are those on the slab with its adsorbate, and any that ran out of memory. The references' had like inputs, and are left out with their warnings. The first steps were stopped after six on purpose, which the DFT code can call a failure.", "run_times": ["relaxations with a learned potential, and not DFT (126 atoms): 60 s on one shared H100.", "search for poses with the learned potential PET-MAD-S 1.6.0 and D3 (126 atoms): 1,681 s on 16 vCPUs (AMD EPYC).", "r²SCAN+rVV10 first steps from several poses in the DFT code, 3 runs (126 atoms): 495 to 1,027 s each on 8 vCPUs (AMD EPYC).", "r²SCAN+rVV10 relaxation, 5 runs (126 atoms): 109 to 1,246 s each on 8 vCPUs (AMD EPYC).", "run in the DFT code that needed more memory, 2 runs: 444 to 661 s each on 8 vCPUs (AMD EPYC).", "r²SCAN+rVV10 single point (126 atoms): 474 s on 16 vCPUs (AMD EPYC).", "r²SCAN+rVV10 single point, 3 runs (126 atoms): 541 to 594 s each on 8 vCPUs (AMD EPYC).", "rev-vdW-DF2 relaxation (126 atoms): 721 s on 8 vCPUs (AMD EPYC).", "rev-vdW-DF2 single point (126 atoms): 172 s on 8 vCPUs (AMD EPYC).", "vdW-DF2 relaxation (126 atoms): 956 s on 8 vCPUs (AMD EPYC).", "vdW-DF2 single point (126 atoms): 160 s on 16 vCPUs (Intel Xeon)."]}